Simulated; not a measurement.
{"formula": "Ca4BiPO", "space_group": "I4mm", "property": "surface energy and band edges", "of": {"face": "(1 0 1)", "terminations": ["Ca, with P at 0.79 Å beneath it as cut", "CaO, with Ca at 0.65 Å beneath it as cut"]}, "method": {"name": "r²SCAN on a slab", "program": "dft"}, "notes": ["The cut breaks 7.8 Ca–Bi (3.32 to 3.34 Å), 7.8 Ca–P (3.05 to 3.28 Å) and 2.6 Ca–O (2.30 Å) bonds per nm², for the two new faces together.", "The slab's two sides differ, so its energy and stress are their means, and any pair of numbers is in the order of the terminations.", "The slab is bare and stoichiometric. A learned potential (PET-OMat) chose its cut.", "The values leave out spin–orbit coupling.", "The remaining notes are on the crystal's structure and ground state.", "Without spin–orbit coupling, the gap in r²SCAN of a compound of Pb, Bi or Po can be far wider than the real one, as it is in PbTe and Bi₂Te₃.", "With spin–orbit coupling a gap in r²SCAN is usually too narrow, so it needn't be nearer the real one than the gap without."], "caution": "Some of these results are doubtful; see the notes after them.", "structure": {"cell": {"a": 4.585, "c": 16.238}, "sites": [["Ca", "2a", 0, 0, 0], ["Ca", "2a", 0, 0, 0.3528], ["Ca", "4b", 0, 0.5, 0.1549], ["Bi", "2a", 0, 0, 0.8031], ["P", "2a", 0, 0, 0.5308], ["O", "2a", 0, 0, 0.1409]], "relaxed_in": "r²SCAN", "starting_structure": "a calculated one from the Open Quantum Materials Database", "slab": {"atoms": 42, "thickness_A": 26.5, "surface_cell": {"a": 4.59, "b": 8.74, "gamma": 105.2}}}, "values": {"mean_surface_energy_J_per_m2": null, "ionisation_energy_eV": null, "electron_affinity_eV": null}, "ground_state": {"method": "r²SCAN", "program": "dft", "energy_above_hull_meV_per_atom": 7, "magnetic_order": "none"}, "notes_on_the_results": {"notes": ["As cut, the slab has an electric field inside, from a polar cut or from charge that passes between its sides, and it wasn't relaxed. Another termination of this face needn't have one. Such a field tilts a slab's levels, and makes its energy depend on its thickness. So its figures are unreliable, and none is given as a value."], "on_the_method": {"known_error": "None applies, since it gives no value."}}, "run_times": {"this_property": ["The learned potential PET-OMat, first guess at the structure, which DFT may not use (7 atoms): 7 s on 4 vCPUs (AMD EPYC).", "The learned potential PET-OMat, screening and relaxations of candidate slabs, 6 runs (at most 128 atoms): from 41 s (1 face) to 3.0 min (13 faces) on 16 vCPUs, summing to 7.0 min.", "r²SCAN single point, 15 runs: from 11 s (7 atoms, 75 k-points) to 4.2 min (7 atoms, 1,386 k-points) on 4 vCPUs (Intel Xeon), summing to 19 min.", "r²SCAN single point, 26 runs: from 17 s (42 atoms, 12 k-points, cell with vacuum) to 8.9 min (84 atoms, 30 k-points, cell with vacuum) on 16 vCPUs, summing to 56 min.", "r²SCAN relaxation in a fixed cell, 7 runs (cell with vacuum): from 27 s (28 atoms, 6 k-points, 5 steps) to 3.3 min (56 atoms, 24 k-points, 6 steps) on 16 vCPUs, summing to 8.1 min.", "r²SCAN single point with band energies, 2 runs (12 k-points, cell with vacuum): 39 s (42 atoms, bands at 20 k-points) and 6.7 min (84 atoms, bands at 14 k-points) on 16 vCPUs.", "r²SCAN single point with band energies, 2 runs (7 atoms, bands at 1 k-point): 8 s (75 k-points) and 18 s (147 k-points) on 4 vCPUs (Intel Xeon).", "HSE06 single point with band energies (7 atoms, 147 k-points, bands at 2 k-points): 16 s on 16 vCPUs (Intel Xeon).", "HSE06 single point, 3 runs (cell with vacuum): from 18 s (28 atoms, 4 k-points) to 3.8 min (56 atoms, 4 k-points) on 16 vCPUs, summing to 7.5 min.", "Together these used 24 vCPU-hours.", "These runs were for 10 cuts of its faces together."]}}